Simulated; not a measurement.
{"formula": "Ac2MnN4", "space_group": "P2_1/m", "property": "Bader charges", "method": {"name": "r²SCAN, with Bader's analysis of the density", "program": "our DFT code", "known_error": "In our tests on over 100 crystals, our DFT code's and VASP's mean charges of an element differed by 0.01 e in the median, and by about 0.3 e at most, in perchlorates, where our DFT code's match a calculation with all the electrons."}, "notes": ["Sites are numbered by element in the order of the structure's list, and are given only where an element's atoms differ by 0.05 e or more.", "A Bader charge is not an oxidation state: in a salt it's usually smaller, and in an alloy it also counts how the atoms share the space.", "Our own script averages the atoms' charges, and gives any maximum of the density on a bond between two like atoms of a non-metal or metalloid to those atoms.", "Electrons between the atoms, as in an electride, count as an atom's unless the density has a maximum there.", "The values leave out spin–orbit coupling.", "The remaining notes are on the crystal's structure and ground state.", "r²SCAN can give a metal moments that are too large, or that the real one lacks, and can choose the wrong order."], "caution": "The crystal's structure or ground state is in some doubt; see the notes after the results.", "structure": {"cell": {"a": 5.8, "b": 5.55, "c": 7.616, "beta": 107.26}, "sites": [["Mn", "2e", 0.2185, 0.25, 0.283], ["Ac", "2e", 0.7227, 0.25, 0.9469], ["Ac", "2e", 0.7828, 0.25, 0.4705], ["N", "2e", 0.3521, 0.25, 0.5166], ["N", "2e", 0.4301, 0.25, 0.1624], ["N", "4f", 0.0318, 0.0069, 0.2262]], "relaxed_in": "r²SCAN", "starting_structure": "a calculated one from the Alexandria database"}, "values": {"mean_charges_e": {"Mn": 1.52, "Ac": 2.09, "N": -1.42}, "charges_of_unlike_sites_e": {"Ac1": 2.12, "Ac2": 2.06, "N1": -1.41, "N2": -1.49, "N3": -1.4}, "mean_basin_volumes_Å3": {"Mn": 7.6, "Ac": 22.6, "N": 16.1}}, "ground_state": {"method": "r²SCAN", "program": "our DFT code", "energy_above_hull_meV_per_atom": 78, "magnetic_order": "ferromagnetic"}, "notes_on_the_results": {"notes": ["The remaining notes are on the crystal's structure and ground state.", "The crystal lies 78 meV per atom above another structure of this formula, one built by analogy with a form of Ac₂FeN₄, in space group Pnma."]}, "run_times": {"this_property": ["Our DFT code, r²SCAN single point with Bader charges (14 atoms, 420 k-points, spin-polarised): 46 s on 16 vCPUs (AMD EPYC)."]}}